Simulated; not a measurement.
{"formula": "CsPTeO5", "space_group": "P-1", "property": "electric field gradients and quadrupole couplings", "method": {"name": "r²SCAN", "program": "dft", "known_error": "In our tests on 74 crystals, 83 quadrupole couplings of various elements lay typically 10% from the measured ones, and within 25% four times in five, though small ones can be far off."}, "notes": ["The gradients are for atoms at rest. Vzz is the tensor's principal value of largest size. A coupling is the size of eQVzz/h, for the isotope's tabulated quadrupole moment Q (Stone, IAEA, INDC(NDS)-0833, 2021). A site's number counts its element's sites in the structure's order.", "Spin–orbit coupling is left out, which can move the gradients at and beside Te. In our tests it moved some heavy elements' by next to nothing, and Bi's in Bi₂Se₃ by over half.", "The remaining notes are on the crystal's structure and ground state.", "The gap in r²SCAN is typically 20 to 30% too narrow, by our tests."], "values": {"sites": {"Cs": {"Vzz_1e21_V_per_m2": -13.1, "asymmetry": 0.45, "isotope": "133Cs", "quadrupole_coupling_size_MHz": 1.09, "highest_NQR_line_MHz": 0.228}, "P": {"Vzz_1e21_V_per_m2": -4.01, "asymmetry": 0.32}, "Te": {"Vzz_1e21_V_per_m2": -62.0, "asymmetry": 0.22}, "O1": {"Vzz_1e21_V_per_m2": 12.4, "asymmetry": 0.42, "Vzz_axis": "at 15° to its shortest bond (to Te)", "isotope": "17O", "quadrupole_coupling_size_MHz": 7.65, "highest_NQR_line_MHz": 2.22}, "O2": {"Vzz_1e21_V_per_m2": 11.2, "asymmetry": 0.33, "Vzz_axis": "at 14° to its shortest bond (to P)", "isotope": "17O", "quadrupole_coupling_size_MHz": 6.95, "highest_NQR_line_MHz": 2.04}, "O3": {"Vzz_1e21_V_per_m2": 10.6, "asymmetry": 0.68, "Vzz_axis": "at 29° to its shortest bond (to P)", "isotope": "17O", "quadrupole_coupling_size_MHz": 6.57, "highest_NQR_line_MHz": 1.83}, "O4": {"Vzz_1e21_V_per_m2": 7.6, "asymmetry": 0.08, "Vzz_axis": "towards a neighbouring P", "isotope": "17O", "quadrupole_coupling_size_MHz": 4.7, "highest_NQR_line_MHz": 1.41}, "O5": {"Vzz_1e21_V_per_m2": 10.8, "asymmetry": 0.35, "Vzz_axis": "at 17° to its shortest bond (to P)", "isotope": "17O", "quadrupole_coupling_size_MHz": 6.7, "highest_NQR_line_MHz": 1.96}}}, "structure": {"cell": {"a": 6.576, "b": 7.312, "c": 7.585, "alpha": 103.03, "beta": 114.08, "gamma": 106.83}, "sites": [["Cs", "2i", 0.187, 0.0351, 0.3263], ["P", "2i", 0.3217, 0.5119, 0.1707], ["Te", "2i", 0.1806, 0.5841, 0.7502], ["O", "2i", 0.0424, 0.6716, 0.4791], ["O", "2i", 0.1059, 0.3907, 0.1966], ["O", "2i", 0.2288, 0.4088, 0.9282], ["O", "2i", 0.3992, 0.7407, 0.2386], ["O", "2i", 0.471, 0.5508, 0.7107]], "relaxed_in": "r²SCAN", "starting_structure": "a guess, made by putting other elements into another crystal's structure, and relaxing or resizing it with learned potentials"}, "ground_state": {"method": "r²SCAN", "program": "dft", "energy_above_hull_meV_per_atom": 0, "magnetic_order": "none"}, "notes_on_the_results": {"notes": ["By Löwdin's projections, O1's p orbital along the axis of Vzz holds 1.44 electrons, and the two across it 1.77 each on average; O2's p orbital along the axis of Vzz holds 1.51 electrons, and the two across it 1.79 each on average; O5's p orbital along the axis of Vzz holds 1.51 electrons, and the two across it 1.79 each on average. These counts move charge from anions to cations, so they compare only between sites with like neighbours, and to about 0.03 electron. In our tests such counts followed large changes of a gradient, but not always those of about 10%."]}, "run_times": {"this_property": ["r²SCAN single point with electric field gradients (16 atoms, 150 k-points): 12 s on 16 vCPUs (Intel Xeon).", "r²SCAN single point (16 atoms, 150 k-points): 27 s on 16 vCPUs (Intel Xeon).", "Together these used 10 vCPU-minutes."]}}